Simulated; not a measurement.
{"material": "Cr on ZnSe(001)", "family": "semiconductors under one contact", "design": {"semiconductor": "ZnSe", "face": "(001)", "contact": "Cr"}, "name": "Cr on ZnSe(001)", "semiconductor": "ZnSe", "semiconductor_face": "(001)", "contact": "Cr", "contact_structure": "bcc", "contact_space_group": "Im-3m", "spin": "none, so any magnetic order is left out", "terminating_element": null, "segregated_element": null, "method": "Periodic cells of alternating semiconductor and contact, each with two interfaces and its own orientation of the contact, which takes the strain. The learned potential PET-MAD chose each cell's endings and arrangement. Our DFT code then relaxed all but the semiconductor's middle in r²SCAN (PAW, 480 eV). A barrier joins r²SCAN's Fermi level to the bulk's HSE06 band edges through the electrostatic potential in that middle, with spin–orbit coupling in the valence edge. It and the interface energy are means of the cell's two interfaces. The interface energy is against the bulk semiconductor and the strained contact, whose strain energy is the learned potential's, at the chemical potentials given, which are in the middle of any range that is left free, and against the pure element for any added atoms. That with no reservoir has each cell at the potentials that favour it least, of those that the two crystals allow. A relaxation has settled once its forces are under 0.12 eV/Å and the next step promises under 0.03 eV, or once they are under 0.35 eV/Å and two steps have gained under 0.03 eV.", "check_against_measurements": {"summary": "The calculated electron barriers were compared with 84 published values, for cleanly laid metals and a few silicides on 16 semiconductors, and their difference between two semiconductors under one contact was 0.42 eV off (root mean square), or 0.38 eV without two partly finished cases. Diamond, SiC, GaN and ZnO were then set aside, as their barriers had been 0.6 to 1.2 eV off in separate checks of changing the contact, and on the other eleven it was 0.30 eV off, against 0.58 eV for predicting none, with barriers that were 0.16 eV too low on average, and nearly 0.4 eV on ZnS, ZnTe and CdTe. The difference between two contacts on one III–V crystal was worse than predicting none, and so was that between two nitrides or other such compounds on Si or Ge. On Ge, counting a later comparison, six of the seven contacts that were calculated under 0.35 eV measure 0.49 to 0.60. The ordered alloys, InAs, GaSb, AlSb, AlP, BP, BAs, BeTe, CdSe, the polar faces of CdS, compound contacts on any of these but Si and Ge, hole barriers, interface energies and the effect of changing the face are unchecked.", "properties": {"electron barrier": {"bar": "missed, with an error in a change of 0.42 eV, against a bar of 0.40 and 1.50 for predicting no change, once two partly finished cases are counted", "least_change_taken_as_resolved": "0.45 eV"}}, "failed": {"a barrier's change between two contacts on one III–V crystal": "an error in a change of 0.22 eV, against a bar of 0.40 and 0.17 for predicting no change", "a barrier's change between two nitrides or other such compounds on Si or Ge": "an error in a change of 0.36 eV, against a bar of 0.40 and 0.26 for predicting no change"}}, "notes": ["every interface is clean and at 0 K; the search lets the outer 3 to 4 Å of each crystal mix, which for a reactive metal can take up most or all of the contact, as that may be only 11 Å thick", "the search is short and can miss the lowest arrangement, and the barriers have no image lowering or band bending", "the k-mesh is shifted to leave out the zone's centre, so states at a band's very edge aren't sampled; a negative barrier means that the Fermi level lies in the band, and its size is rough", "VASP supplied the band edges' small steps from the k-mesh to the true extrema, and the spin–orbit shift"], "caution": "Some of these results are doubtful; see the notes after them.", "electron_barrier_eV": 1.45, "hole_barrier_eV": 0.84, "hse06_band_gap_eV": 2.29, "interface_energy_J_per_m2": 1.85, "interface_energy_with_no_reservoir_J_per_m2": 2.53, "values_are": "means over the cells", "cells_without_a_result": 0, "barrier_standard_error_eV": 0.2, "barrier_standard_error_is": "from the difference between a cell's two interfaces", "chemical_potentials_against_the_elements_eV": {"Zn": -0.85, "Se": -0.85, "Cr": 0.0}, "cells": [{"contact_face": "(100)", "contact_strains_percent": [0.1, 0.1], "area_angstrom2": 64.2, "formula": "Cr70Se36Zn31", "electron_barrier_eV": 1.36, "hole_barrier_eV": 0.93, "interface_energy_J_per_m2": 1.83, "rough_electron_barriers_at_the_semiconductors_upper_and_lower_faces_from_the_field_in_its_middle_eV": [1.85, 0.88], "k_mesh": [4, 4, 1], "largest_force_eV_per_angstrom": 0.083, "relaxation_settled": true, "thickest_mixed_layer_angstrom": 0.0, "contact_atoms": 70, "contact_atoms_over_3.6_angstrom_from_the_semiconductors": 44, "structure_from_the_learned_potential": {"lattice_angstrom": [[8.015, 0.0, 0.0], [0.0, 8.015, 0.0], [-0.019, -4.012, 36.813]], "species": ["Cr", "Cr", "Cr", "Cr", "Cr", "Cr", "Cr", "Cr", "Cr", "Cr", "Cr", "Cr", "Cr", "Cr", "Cr", "Cr", "Cr", "Cr", "Cr", "Cr", "Cr", "Cr", "Cr", "Cr", "Se", "Se", "Se", "Se", "Zn", "Zn", "Zn", "Se", "Se", "Se", "Se", "Zn", "Zn", "Zn", "Zn", "Se", "Se", "Se", "Se", "Zn", "Zn", "Zn", "Zn", "Se", "Se", "Se", "Se", "Zn", "Zn", "Zn", "Zn", "Se", "Se", "Se", "Se", "Zn", "Zn", "Zn", "Zn", "Se", "Se", "Se", "Se", "Zn", "Zn", "Zn", "Zn", "Se", "Se", "Se", "Se", "Zn", "Zn", "Zn", "Zn", "Se", "Se", "Se", "Se", "Zn", "Zn", "Se", "Se", "Se", "Se", "Zn", "Zn", "Cr", "Cr", "Cr", "Cr", "Cr", "Cr", "Cr", "Cr", "Cr", "Cr", "Cr", "Cr", "Cr", "Cr", "Cr", "Cr", "Cr", "Cr", "Cr", "Cr", "Cr", "Cr", "Cr", "Cr", "Cr", "Cr", "Cr", "Cr", "Cr", "Cr", "Cr", "Cr", "Cr", "Cr", "Cr", "Cr", "Cr", "Cr", "Cr", "Cr", "Cr", "Cr", "Cr", "Cr", "Cr", "Cr"], "cartesian_positions_angstrom": [[6.024, 2.004, -15.627], [4.021, 4.007, -15.623], [4.021, 0.002, -15.623], [6.026, 6.011, -15.62], [0.015, 4.008, -15.622], [0.014, 0.001, -15.622], [2.019, 2.004, -15.624], [2.018, 6.011, -15.616], [0.013, 2.003, -14.24], [4.02, 2.003, -14.228], [4.027, 6.01, -14.218], [0.007, 6.011, -14.199], [6.023, 4.002, -14.128], [6.023, 0.004, -14.128], [2.017, 4.004, -14.125], [2.018, 0.006, -14.125], [6.01, 6.01, -12.87], [6.029, 2.005, -12.862], [0.018, 3.962, -12.86], [4.021, 3.982, -12.858], [0.012, 0.04, -12.86], [4.025, 0.018, -12.857], [2.03, 6.01, -12.855], [2.007, 1.994, -12.836], [0.016, 6.01, -11.412], [4.016, 6.008, -11.376], [4.032, 2.002, -11.313], [8.007, 2.003, -11.294], [2.008, 6.011, -9.81], [2.01, 2.004, -9.729], [6.01, 2.006, -9.406], [6.013, 7.833, -8.598], [6.01, 4.192, -8.598], [2.006, 4.024, -8.441], [2.007, 7.998, -8.44], [7.897, 4.013, -7.085], [4.126, 4.012, -7.083], [7.899, -0.003, -7.083], [4.127, -0.005, -7.083], [4.008, 6.011, -5.669], [4.011, 2.003, -5.685], [-0.001, 6.011, -5.67], [-0.005, 2.005, -5.685], [6.011, 2.004, -4.25], [6.011, 6.011, -4.25], [2.004, 2.004, -4.25], [2.004, 6.011, -4.25], [6.011, 4.007, -2.834], [6.011, 8.014, -2.834], [2.004, 4.007, -2.834], [2.004, 8.014, -2.834], [0.0, 8.014, -1.417], [0.0, 4.007, -1.417], [4.007, 8.014, -1.417], [4.007, 4.007, -1.417], [0.0, 2.004, 0.0], [0.0, 6.011, 0.0], [4.007, 2.004, 0.0], [4.007, 6.011, 0.0], [2.004, 6.011, 1.417], [2.004, 2.004, 1.417], [6.011, 6.011, 1.417], [6.011, 2.004, 1.417], [2.004, 8.014, 2.834], [2.004, 4.007, 2.834], [6.011, 8.014, 2.834], [6.011, 4.007, 2.834], [4.007, 4.007, 4.25], [4.007, 8.014, 4.25], [0.0, 4.007, 4.25], [0.0, 0.0, 4.25], [4.002, 6.004, 5.656], [4.001, 2.01, 5.654], [0.001, 6.017, 5.654], [0.002, 1.997, 5.656], [6.007, 2.004, 7.097], [6.012, 6.011, 7.1], [1.999, 6.014, 7.108], [2.004, 2.004, 7.111], [5.79, -0.0, 8.521], [6.222, 4.005, 8.521], [2.196, 0.0, 8.54], [1.803, 4.01, 8.539], [7.998, 0.025, 9.179], [4.014, 4.032, 9.176], [4.147, 5.995, 11.218], [7.874, 1.983, 11.214], [7.873, 6.013, 11.242], [4.148, 2.008, 11.247], [2.008, 6.009, 12.547], [1.992, 2.0, 12.547], [3.946, -0.012, 12.792], [0.07, 3.993, 12.794], [6.001, 6.005, 12.794], [6.024, 2.0, 12.794], [3.945, 4.013, 12.801], [0.068, 0.002, 12.803], [6.011, 4.003, 14.056], [6.011, -0.005, 14.056], [4.019, 1.997, 14.081], [8.003, 6.002, 14.083], [8.005, 2.002, 14.102], [4.016, 6.011, 14.1], [1.998, 4.002, 14.117], [2.006, -0.005, 14.118], [2.0, 6.008, 15.487], [2.003, 2.0, 15.488], [4.004, -0.004, 15.534], [4.003, 4.004, 15.535], [8.016, -0.004, 15.536], [8.015, 4.003, 15.535], [6.009, 1.999, 15.539], [6.013, 6.006, 15.539], [3.999, 1.999, 16.934], [2.001, -0.004, 16.939], [4.0, 6.006, 16.938], [2.001, 4.003, 16.939], [0.003, 1.999, 16.941], [6.008, -0.004, 16.919], [0.003, 6.006, 16.933], [6.008, 4.003, 16.919], [4.001, 4.003, 18.361], [2.0, 2.0, 18.351], [4.001, -0.004, 18.361], [2.0, 6.007, 18.347], [-0.001, 4.002, 18.362], [6.008, 1.999, 18.363], [-0.0, -0.004, 18.362], [6.008, 6.007, 18.36], [4.004, 6.007, 19.773], [2.0, 4.003, 19.808], [4.004, 2.0, 19.777], [2.0, -0.003, 19.808], [-0.004, 6.007, 19.77], [6.007, 4.002, 19.8], [-0.004, 1.999, 19.783], [6.007, -0.003, 19.8]]}, "structure_relaxed_in_r2scan": {"lattice_angstrom": [[8.015, 0.0, 0.0], [0.0, 8.015, 0.0], [0.011, -4.013, 36.909]], "species": ["Cr", "Cr", "Cr", "Cr", "Cr", "Cr", "Cr", "Cr", "Cr", "Cr", "Cr", "Cr", "Cr", "Cr", "Cr", "Cr", "Cr", "Cr", "Cr", "Cr", "Cr", "Cr", "Cr", "Cr", "Se", "Se", "Se", "Se", "Zn", "Zn", "Zn", "Se", "Se", "Se", "Se", "Zn", "Zn", "Zn", "Zn", "Se", "Se", "Se", "Se", "Zn", "Zn", "Zn", "Zn", "Se", "Se", "Se", "Se", "Zn", "Zn", "Zn", "Zn", "Se", "Se", "Se", "Se", "Zn", "Zn", "Zn", "Zn", "Se", "Se", "Se", "Se", "Zn", "Zn", "Zn", "Zn", "Se", "Se", "Se", "Se", "Zn", "Zn", "Zn", "Zn", "Se", "Se", "Se", "Se", "Zn", "Zn", "Se", "Se", "Se", "Se", "Zn", "Zn", "Cr", "Cr", "Cr", "Cr", "Cr", "Cr", "Cr", "Cr", "Cr", "Cr", "Cr", "Cr", "Cr", "Cr", "Cr", "Cr", "Cr", "Cr", "Cr", "Cr", "Cr", "Cr", "Cr", "Cr", "Cr", "Cr", "Cr", "Cr", "Cr", "Cr", "Cr", "Cr", "Cr", "Cr", "Cr", "Cr", "Cr", "Cr", "Cr", "Cr", "Cr", "Cr", "Cr", "Cr", "Cr", "Cr"], "cartesian_positions_angstrom": [[5.989, 2.002, -15.698], [3.99, 3.993, -15.682], [3.99, 0.012, -15.682], [6.012, 6.01, -15.696], [-0.009, 4.017, -15.685], [-0.009, -0.012, -15.686], [2.002, 2.002, -15.695], [1.976, 6.01, -15.688], [-0.009, 2.002, -14.344], [3.99, 2.002, -14.186], [3.994, 6.01, -14.348], [-0.018, 6.01, -14.204], [5.998, 4.004, -14.265], [5.998, 0.002, -14.264], [1.988, 4.004, -14.236], [1.988, 0.001, -14.236], [5.838, 6.008, -12.93], [6.127, 2.003, -12.941], [-0.067, 3.861, -12.926], [4.046, 4.155, -12.916], [-0.068, 0.144, -12.926], [4.044, -0.148, -12.916], [2.149, 6.009, -12.903], [1.853, 2.003, -12.916], [-0.008, 6.01, -11.596], [3.991, 6.012, -11.224], [3.992, 2.002, -11.547], [7.972, 2.002, -11.211], [1.987, 6.01, -9.811], [2.025, 2.003, -9.789], [6.229, 2.003, -9.207], [6.014, 7.802, -8.602], [6.014, 4.219, -8.603], [1.999, 4.01, -8.466], [2.0, 8.01, -8.466], [7.902, 4.018, -7.079], [4.122, 4.016, -7.089], [7.902, -0.011, -7.079], [4.122, -0.01, -7.089], [4.006, 6.011, -5.67], [4.01, 2.003, -5.692], [0.006, 6.011, -5.667], [-0.004, 2.003, -5.684], [6.011, 2.004, -4.25], [6.011, 6.011, -4.25], [2.004, 2.004, -4.25], [2.004, 6.011, -4.25], [6.011, 4.007, -2.834], [6.011, 8.014, -2.834], [2.004, 4.007, -2.834], [2.004, 8.014, -2.834], [0.0, 8.014, -1.417], [0.0, 4.007, -1.417], [4.007, 8.014, -1.417], [4.007, 4.007, -1.417], [0.0, 2.004, 0.0], [0.0, 6.011, 0.0], [4.007, 2.004, 0.0], [4.007, 6.011, 0.0], [2.004, 6.011, 1.417], [2.004, 2.004, 1.417], [6.011, 6.011, 1.417], [6.011, 2.004, 1.417], [2.004, 8.014, 2.834], [2.004, 4.007, 2.834], [6.011, 8.014, 2.834], [6.011, 4.007, 2.834], [4.007, 4.007, 4.25], [4.007, 8.014, 4.25], [0.0, 4.007, 4.25], [0.0, 0.0, 4.25], [4.002, 6.005, 5.658], [4.002, 2.011, 5.658], [0.005, 6.018, 5.658], [0.005, 1.997, 5.658], [6.01, 2.006, 7.087], [6.011, 6.013, 7.087], [2.003, 6.013, 7.113], [2.004, 2.006, 7.113], [5.778, 0.002, 8.529], [6.243, 4.009, 8.53], [2.22, 0.002, 8.557], [1.787, 4.01, 8.558], [8.004, 0.006, 9.053], [4.018, 4.016, 9.054], [4.172, 5.992, 11.298], [7.847, 1.986, 11.298], [7.845, 6.016, 11.3], [4.174, 2.009, 11.301], [2.001, 6.004, 12.526], [2.005, 1.996, 12.526], [3.949, -0.009, 12.865], [0.059, 3.999, 12.865], [6.01, 6.004, 12.876], [6.009, 1.997, 12.877], [3.946, 4.003, 12.865], [0.061, -0.005, 12.865], [6.01, 4.001, 14.119], [6.011, -0.007, 14.119], [3.998, 1.99, 14.168], [8.024, 5.998, 14.169], [8.023, 2.003, 14.164], [3.997, 6.01, 14.167], [2.01, 4.0, 14.19], [1.995, -0.007, 14.19], [2.002, 6.004, 15.548], [2.003, 1.997, 15.549], [4.004, -0.005, 15.622], [4.003, 3.999, 15.623], [8.017, -0.009, 15.622], [8.015, 4.003, 15.622], [6.01, 1.997, 15.588], [6.01, 6.004, 15.587], [4.003, 1.998, 16.989], [2.004, -0.007, 17.004], [4.002, 6.002, 16.996], [2.002, 3.999, 17.004], [0.002, 1.995, 16.993], [6.008, -0.008, 16.962], [0.002, 6.005, 16.99], [6.01, 4.0, 16.962], [4.005, 3.999, 18.421], [2.003, 1.997, 18.386], [4.005, -0.006, 18.421], [2.003, 6.004, 18.383], [-0.001, 4.001, 18.42], [6.01, 1.997, 18.398], [-0.001, -0.008, 18.42], [6.008, 6.004, 18.398], [4.006, 6.004, 19.852], [2.002, 4.0, 19.834], [4.004, 1.996, 19.802], [2.001, -0.007, 19.834], [-0.001, 6.004, 19.805], [6.009, 4.0, 19.808], [-0.001, 1.997, 19.845], [6.01, -0.006, 19.808]]}}, {"contact_face": "(100)", "contact_strains_percent": [0.1, 0.1], "area_angstrom2": 80.3, "formula": "Cr88Se47Zn39", "electron_barrier_eV": 1.59, "hole_barrier_eV": 0.7, "interface_energy_J_per_m2": 1.97, "rough_electron_barriers_at_the_semiconductors_upper_and_lower_faces_from_the_field_in_its_middle_eV": [1.44, 1.75], "k_mesh": [4, 4, 1], "largest_force_eV_per_angstrom": 0.042, "relaxation_settled": true, "thickest_mixed_layer_angstrom": 0.0, "contact_atoms": 88, "contact_atoms_over_3.6_angstrom_from_the_semiconductors": 57, "structure_from_the_learned_potential": {"lattice_angstrom": [[4.007, 8.015, 0.0], [-8.015, 4.007, 0.0], [3.542, -2.081, 37.505]], "species": ["Cr", "Cr", "Cr", "Cr", "Cr", "Cr", "Cr", "Cr", "Cr", "Cr", "Cr", "Cr", "Cr", "Cr", "Cr", "Cr", "Cr", "Cr", "Cr", "Cr", "Cr", "Cr", "Cr", "Cr", "Cr", "Cr", "Zn", "Cr", "Cr", "Cr", "Se", "Se", "Se", "Se", "Zn", "Se", "Se", "Zn", "Zn", "Zn", "Se", "Se", "Se", "Se", "Se", "Zn", "Zn", "Zn", "Zn", "Zn", "Se", "Se", "Se", "Se", "Se", "Zn", "Zn", "Zn", "Zn", "Zn", "Se", "Se", "Se", "Se", "Se", "Zn", "Zn", "Zn", "Zn", "Zn", "Se", "Se", "Se", "Se", "Se", "Zn", "Zn", "Zn", "Zn", "Zn", "Se", "Se", "Se", "Se", "Se", "Zn", "Zn", "Zn", "Zn", "Zn", "Se", "Se", "Se", "Se", "Se", "Zn", "Zn", "Zn", "Zn", "Zn", "Se", "Se", "Se", "Se", "Se", "Zn", "Zn", "Zn", "Se", "Se", "Zn", "Se", "Se", "Se", "Se", "Cr", "Cr", "Cr", "Cr", "Cr", "Cr", "Cr", "Cr", "Cr", "Cr", "Cr", "Cr", "Cr", "Cr", "Cr", "Cr", "Cr", "Cr", "Cr", "Cr", "Cr", "Cr", "Cr", "Cr", "Cr", "Cr", "Cr", "Cr", "Cr", "Cr", "Cr", "Cr", "Cr", "Cr", "Cr", "Cr", "Cr", "Cr", "Cr", "Cr", "Cr", "Cr", "Cr", "Cr", "Cr", "Cr", "Cr", "Cr", "Cr", "Cr", "Cr", "Cr", "Cr", "Cr", "Cr", "Cr", "Cr", "Cr", "Cr"], "cartesian_positions_angstrom": [[-1.615, 2.917, -16.048], [1.614, 5.292, -16.041], [-1.192, 5.728, -16.035], [2.001, 8.114, -16.039], [1.195, 2.485, -16.016], [-3.6, 8.922, -15.984], [-0.799, 8.536, -15.981], [-7.222, 3.689, -15.978], [-4.414, 3.307, -15.969], [-4.004, 6.116, -15.952], [0.419, 6.929, -14.662], [-0.421, 1.272, -14.652], [-0.002, 4.097, -14.605], [-5.219, 7.721, -14.574], [-2.805, 4.493, -14.564], [-5.666, 4.866, -14.559], [-2.328, 7.378, -14.542], [3.197, 6.499, -14.542], [-3.209, 1.702, -14.536], [-2.006, 10.133, -14.457], [-1.522, 2.946, -13.32], [1.5, 5.251, -13.314], [-1.172, 5.869, -13.313], [1.986, 8.083, -13.284], [-6.835, 6.294, -13.261], [-3.65, 8.93, -13.19], [-3.984, 6.129, -13.135], [-4.434, 3.368, -13.128], [-0.642, 8.589, -13.107], [-3.334, 11.689, -13.077], [-5.394, 7.636, -11.86], [-2.589, 4.587, -11.851], [-0.616, 1.407, -11.702], [0.499, 6.766, -11.709], [-5.867, 4.223, -10.992], [-0.29, 9.926, -11.108], [-3.738, 10.21, -11.108], [2.162, 6.06, -9.686], [-2.199, 1.977, -9.668], [-2.03, 9.86, -9.31], [-1.966, 4.077, -8.613], [-6.015, 7.957, -8.602], [-5.961, 4.128, -8.516], [-2.035, 7.713, -8.465], [1.956, 8.016, -8.335], [0.019, 4.018, -7.192], [-3.866, 4.037, -7.126], [-4.049, 7.997, -7.137], [-7.992, 4.055, -7.03], [-0.156, 7.98, -6.985], [-0.008, 10.045, -5.671], [-4.018, 6.006, -5.659], [-3.996, 10.019, -5.682], [0.01, 2.049, -5.666], [-0.001, 5.958, -5.638], [2.004, 6.011, -4.25], [-2.004, 2.004, -4.25], [-2.004, 6.011, -4.25], [-2.004, 10.018, -4.25], [-6.011, 6.011, -4.25], [2.004, 8.014, -2.834], [-2.004, 4.007, -2.834], [-2.004, 8.014, -2.834], [-6.011, 4.007, -2.834], [-6.011, 8.014, -2.834], [-4.007, 8.014, -1.417], [0.0, 0.0, -1.417], [0.0, 4.007, -1.417], [0.0, 8.014, -1.417], [-4.007, 4.007, -1.417], [-4.007, 10.018, 0.0], [0.0, 2.004, 0.0], [0.0, 6.011, 0.0], [0.0, 10.018, 0.0], [-4.007, 6.011, 0.0], [-2.004, 6.011, 1.417], [-2.004, 10.018, 1.417], [-6.011, 6.011, 1.417], [2.004, 6.011, 1.417], [-2.004, 2.004, 1.417], [-2.004, 8.014, 2.834], [-6.011, 4.007, 2.834], [-6.011, 8.014, 2.834], [2.004, 8.014, 2.834], [-2.004, 4.007, 2.834], [0.0, 4.007, 4.25], [0.0, 8.014, 4.25], [-4.007, 4.007, 4.25], [-4.007, 8.014, 4.25], [0.0, 0.0, 4.25], [-0.029, 6.01, 5.676], [0.019, 10.013, 5.676], [-3.948, 6.006, 5.633], [-4.018, 10.033, 5.684], [-0.068, 2.002, 5.679], [-5.997, 5.88, 6.926], [1.967, 6.045, 7.057], [-1.991, 9.983, 7.11], [-2.002, 5.965, 7.175], [-2.05, 2.135, 7.189], [-5.983, 7.949, 8.332], [-5.753, 4.017, 8.418], [-1.914, 7.977, 8.517], [1.867, 8.049, 8.593], [-2.108, 4.039, 8.711], [-7.878, 4.022, 9.328], [0.044, 3.854, 9.626], [-3.991, 8.078, 9.645], [-3.943, 10.172, 10.959], [0.206, 1.872, 11.222], [1.647, 8.214, 11.093], [-1.21, 8.253, 11.668], [-4.759, 3.302, 11.712], [1.038, 5.199, 11.741], [-4.362, 6.414, 11.752], [-2.515, 10.071, 12.935], [-6.164, 5.066, 12.951], [2.79, 6.402, 12.997], [0.366, 9.598, 13.015], [-0.428, 3.761, 13.043], [-3.263, 4.584, 13.063], [-0.081, 6.754, 13.132], [-1.027, 1.167, 13.116], [-2.767, 7.297, 13.228], [-4.872, 3.286, 14.303], [1.173, 5.134, 14.341], [-3.679, 11.661, 14.35], [-4.506, 6.112, 14.345], [-2.066, 2.8, 14.382], [1.531, 7.971, 14.421], [-4.034, 8.888, 14.395], [-1.642, 5.63, 14.41], [0.723, 2.416, 14.44], [-1.238, 8.488, 14.447], [-6.07, 4.84, 15.775], [-2.466, 10.059, 15.784], [-5.666, 7.654, 15.815], [2.75, 6.425, 15.819], [0.334, 9.645, 15.817], [-3.276, 4.438, 15.812], [-0.469, 4.005, 15.84], [-0.052, 6.804, 15.85], [-0.872, 1.202, 15.858], [-2.865, 7.247, 15.882], [-1.263, 8.442, 17.258], [-1.664, 5.627, 17.234], [-2.074, 2.822, 17.237], [1.537, 8.024, 17.256], [-4.067, 8.845, 17.23], [-4.468, 6.042, 17.217], [-4.873, 3.241, 17.193], [1.141, 5.224, 17.239], [0.738, 2.423, 17.251], [-3.668, 11.644, 17.222], [-2.465, 10.046, 18.638], [-2.867, 7.236, 18.665], [-3.27, 4.426, 18.654], [0.336, 9.637, 18.668], [2.742, 6.434, 18.67], [-5.678, 7.638, 18.648], [-6.076, 4.834, 18.637], [-0.061, 6.828, 18.676], [-0.466, 4.027, 18.686], [-0.868, 1.226, 18.682], [-3.67, 11.659, 20.099], [-4.073, 8.846, 20.052], [-4.473, 6.031, 20.077], [-4.874, 3.221, 20.045], [1.54, 8.037, 20.129], [1.133, 5.239, 20.106], [0.736, 2.441, 20.098], [-1.265, 8.424, 20.104], [-1.666, 5.618, 20.088], [-2.064, 2.822, 20.099]]}, "structure_relaxed_in_r2scan": {"lattice_angstrom": [[4.007, 8.015, 0.0], [-8.015, 4.007, 0.0], [3.549, -2.085, 37.508]], "species": ["Cr", "Cr", "Cr", "Cr", "Cr", "Cr", "Cr", "Cr", "Cr", "Cr", "Cr", "Cr", "Cr", "Cr", "Cr", "Cr", "Cr", "Cr", "Cr", "Cr", "Cr", "Cr", "Cr", "Cr", "Cr", "Cr", "Zn", "Cr", "Cr", "Cr", "Se", "Se", "Se", "Se", "Zn", "Se", "Se", "Zn", "Zn", "Zn", "Se", "Se", "Se", "Se", "Se", "Zn", "Zn", "Zn", "Zn", "Zn", "Se", "Se", "Se", "Se", "Se", "Zn", "Zn", "Zn", "Zn", "Zn", "Se", "Se", "Se", "Se", "Se", "Zn", "Zn", "Zn", "Zn", "Zn", "Se", "Se", "Se", "Se", "Se", "Zn", "Zn", "Zn", "Zn", "Zn", "Se", "Se", "Se", "Se", "Se", "Zn", "Zn", "Zn", "Zn", "Zn", "Se", "Se", "Se", "Se", "Se", "Zn", "Zn", "Zn", "Zn", "Zn", "Se", "Se", "Se", "Se", "Se", "Zn", "Zn", "Zn", "Se", "Se", "Zn", "Se", "Se", "Se", "Se", "Cr", "Cr", "Cr", "Cr", "Cr", "Cr", "Cr", "Cr", "Cr", "Cr", "Cr", "Cr", "Cr", "Cr", "Cr", "Cr", "Cr", "Cr", "Cr", "Cr", "Cr", "Cr", "Cr", "Cr", "Cr", "Cr", "Cr", "Cr", "Cr", "Cr", "Cr", "Cr", "Cr", "Cr", "Cr", "Cr", "Cr", "Cr", "Cr", "Cr", "Cr", "Cr", "Cr", "Cr", "Cr", "Cr", "Cr", "Cr", "Cr", "Cr", "Cr", "Cr", "Cr", "Cr", "Cr", "Cr", "Cr", "Cr", "Cr"], "cartesian_positions_angstrom": [[-1.615, 2.911, -16.074], [1.612, 5.274, -16.065], [-1.205, 5.707, -16.059], [1.996, 8.104, -16.091], [1.205, 2.486, -16.037], [-3.613, 8.907, -16.035], [-0.821, 8.518, -16.024], [-7.21, 3.686, -16.015], [-4.406, 3.289, -16.016], [-4.002, 6.104, -15.961], [0.425, 6.922, -14.7], [-0.422, 1.264, -14.679], [-0.008, 4.094, -14.652], [-5.227, 7.715, -14.601], [-2.803, 4.48, -14.601], [-5.651, 4.869, -14.626], [-2.342, 7.362, -14.612], [3.195, 6.489, -14.594], [-3.195, 1.677, -14.59], [-1.994, 10.123, -14.541], [-1.517, 2.877, -13.373], [1.482, 5.334, -13.361], [-1.13, 5.848, -13.337], [1.969, 8.062, -13.3], [-6.851, 6.16, -13.22], [-3.655, 9.029, -13.255], [-3.967, 6.135, -13.095], [-4.49, 3.27, -13.183], [-0.601, 8.526, -13.129], [-3.296, 11.787, -13.076], [-5.465, 7.692, -11.934], [-2.562, 4.519, -11.923], [-0.705, 1.396, -11.667], [0.466, 6.738, -11.653], [-5.836, 4.208, -11.007], [-0.291, 9.888, -11.124], [-3.756, 10.247, -11.132], [2.179, 6.068, -9.642], [-2.246, 1.992, -9.596], [-2.046, 9.844, -9.306], [-1.966, 4.11, -8.617], [-6.013, 7.951, -8.612], [-5.951, 4.124, -8.539], [-2.046, 7.697, -8.47], [1.946, 8.022, -8.298], [0.022, 4.025, -7.189], [-3.864, 4.041, -7.117], [-4.053, 7.998, -7.128], [-7.982, 4.056, -7.018], [-0.185, 7.979, -6.966], [-0.008, 10.049, -5.671], [-4.018, 6.009, -5.656], [-3.996, 10.019, -5.681], [0.014, 2.056, -5.668], [-0.002, 5.956, -5.634], [2.004, 6.011, -4.25], [-2.004, 2.004, -4.25], [-2.004, 6.011, -4.25], [-2.004, 10.018, -4.25], [-6.011, 6.011, -4.25], [2.004, 8.014, -2.834], [-2.004, 4.007, -2.834], [-2.004, 8.014, -2.834], [-6.011, 4.007, -2.834], [-6.011, 8.014, -2.834], [-4.007, 8.014, -1.417], [0.0, 0.0, -1.417], [0.0, 4.007, -1.417], [0.0, 8.014, -1.417], [-4.007, 4.007, -1.417], [-4.007, 10.018, 0.0], [0.0, 2.004, 0.0], [0.0, 6.011, 0.0], [0.0, 10.018, 0.0], [-4.007, 6.011, 0.0], [-2.004, 6.011, 1.417], [-2.004, 10.018, 1.417], [-6.011, 6.011, 1.417], [2.004, 6.011, 1.417], [-2.004, 2.004, 1.417], [-2.004, 8.014, 2.834], [-6.011, 4.007, 2.834], [-6.011, 8.014, 2.834], [2.004, 8.014, 2.834], [-2.004, 4.007, 2.834], [0.0, 4.007, 4.25], [0.0, 8.014, 4.25], [-4.007, 4.007, 4.25], [-4.007, 8.014, 4.25], [0.0, 0.0, 4.25], [-0.033, 6.013, 5.678], [0.021, 10.015, 5.671], [-3.944, 6.007, 5.63], [-4.021, 10.034, 5.682], [-0.08, 2.006, 5.683], [-6.0, 5.882, 6.902], [1.963, 6.065, 7.05], [-1.99, 9.992, 7.09], [-2.008, 5.965, 7.177], [-2.06, 2.156, 7.194], [-5.967, 7.957, 8.324], [-5.749, 4.027, 8.4], [-1.885, 7.991, 8.505], [1.847, 8.064, 8.627], [-2.13, 4.053, 8.729], [-7.884, 3.998, 9.28], [0.037, 3.826, 9.559], [-3.959, 8.163, 9.6], [-3.898, 10.199, 10.989], [0.236, 1.896, 11.241], [1.633, 8.228, 11.116], [-1.246, 8.2, 11.708], [-4.747, 3.259, 11.61], [1.041, 5.252, 11.716], [-4.362, 6.384, 11.756], [-2.459, 10.139, 12.986], [-6.18, 5.037, 12.992], [2.879, 6.347, 13.047], [0.383, 9.665, 13.029], [-0.33, 3.707, 13.059], [-3.331, 4.503, 13.09], [-0.044, 6.763, 13.178], [-1.08, 1.181, 13.095], [-2.77, 7.212, 13.246], [-4.866, 3.27, 14.324], [1.194, 5.103, 14.346], [-3.664, 11.633, 14.388], [-4.513, 6.061, 14.354], [-2.056, 2.78, 14.406], [1.528, 7.945, 14.436], [-4.035, 8.842, 14.434], [-1.624, 5.609, 14.428], [0.742, 2.399, 14.451], [-1.218, 8.477, 14.386], [-6.065, 4.811, 15.842], [-2.478, 10.03, 15.803], [-5.654, 7.634, 15.818], [2.743, 6.406, 15.845], [0.332, 9.638, 15.837], [-3.265, 4.434, 15.827], [-0.454, 4.006, 15.858], [-0.036, 6.793, 15.86], [-0.869, 1.194, 15.851], [-2.852, 7.227, 15.88], [-1.255, 8.42, 17.22], [-1.656, 5.607, 17.233], [-2.062, 2.808, 17.237], [1.544, 8.008, 17.247], [-4.055, 8.828, 17.236], [-4.461, 6.022, 17.209], [-4.856, 3.224, 17.198], [1.15, 5.206, 17.223], [0.736, 2.4, 17.249], [-3.657, 11.623, 17.232], [-2.46, 10.028, 18.622], [-2.853, 7.222, 18.659], [-3.271, 4.414, 18.648], [0.347, 9.63, 18.666], [2.748, 6.418, 18.666], [-5.666, 7.617, 18.642], [-6.077, 4.812, 18.651], [-0.05, 6.821, 18.661], [-0.461, 4.01, 18.686], [-0.867, 1.21, 18.661], [-3.658, 11.642, 20.066], [-4.067, 8.828, 20.04], [-4.464, 6.014, 20.052], [-4.857, 3.21, 20.042], [1.547, 8.023, 20.085], [1.141, 5.222, 20.07], [0.741, 2.419, 20.076], [-1.259, 8.409, 20.065], [-1.654, 5.608, 20.076], [-2.051, 2.809, 20.069]]}}, {"contact_face": "(110)", "contact_strains_percent": [6.2, 0.1], "area_angstrom2": 48.2, "formula": "Cr55Se29Zn23", "electron_barrier_eV": 1.39, "hole_barrier_eV": 0.91, "interface_energy_J_per_m2": 1.73, "rough_electron_barriers_at_the_semiconductors_upper_and_lower_faces_from_the_field_in_its_middle_eV": [1.04, 1.73], "k_mesh": [6, 4, 1], "largest_force_eV_per_angstrom": 0.208, "relaxation_settled": true, "thickest_mixed_layer_angstrom": 0.0, "contact_atoms": 55, "contact_atoms_over_3.6_angstrom_from_the_semiconductors": 36, "structure_from_the_learned_potential": {"lattice_angstrom": [[4.007, 4.007, 0.0], [-8.015, 4.007, 0.0], [-2.684, 0.91, 38.176]], "species": ["Cr", "Cr", "Cr", "Cr", "Cr", "Cr", "Cr", "Cr", "Cr", "Cr", "Cr", "Cr", "Cr", "Se", "Cr", "Cr", "Se", "Se", "Se", "Zn", "Zn", "Se", "Se", "Se", "Zn", "Zn", "Zn", "Se", "Se", "Se", "Zn", "Zn", "Zn", "Se", "Se", "Se", "Zn", "Zn", "Zn", "Se", "Se", "Se", "Zn", "Zn", "Zn", "Se", "Se", "Se", "Zn", "Zn", "Zn", "Se", "Se", "Se", "Zn", "Zn", "Zn", "Se", "Se", "Se", "Zn", "Zn", "Zn", "Se", "Se", "Se", "Se", "Cr", "Cr", "Cr", "Cr", "Cr", "Cr", "Cr", "Cr", "Cr", "Cr", "Cr", "Cr", "Cr", "Cr", "Cr", "Cr", "Cr", "Cr", "Cr", "Cr", "Cr", "Cr", "Cr", "Cr", "Cr", "Cr", "Cr", "Cr", "Cr", "Cr", "Cr", "Cr", "Cr", "Cr", "Cr", "Cr", "Cr", "Cr", "Cr", "Cr"], "cartesian_positions_angstrom": [[-6.12, 4.181, -15.238], [-4.102, 6.167, -15.184], [-1.126, 3.158, -15.129], [-3.617, 3.67, -15.13], [-1.606, 5.672, -15.128], [-0.621, 0.69, -15.127], [1.36, 2.681, -15.125], [0.854, 5.197, -15.067], [0.507, 1.523, -13.336], [-4.777, 2.857, -13.29], [-3.111, 7.216, -13.264], [-5.152, 5.158, -13.249], [-2.511, 4.593, -13.227], [2.304, 3.765, -13.141], [-2.188, 2.329, -13.053], [-0.324, 4.26, -13.002], [-3.654, 5.747, -11.411], [-0.32, 2.436, -11.342], [0.017, 5.951, -11.251], [-2.002, 1.97, -9.574], [-2.012, 6.047, -9.544], [2.02, 3.853, -8.6], [-6.015, 4.168, -8.588], [-2.01, 4.004, -8.321], [0.004, 0.0, -7.177], [0.149, 3.992, -7.06], [-4.154, 4.019, -7.044], [-4.013, 6.038, -5.66], [0.004, 1.979, -5.664], [0.0, 6.005, -5.654], [-2.004, 2.004, -4.25], [-2.004, 6.011, -4.25], [2.004, 2.004, -4.25], [-2.004, 4.007, -2.834], [-6.011, 4.007, -2.834], [2.004, 4.007, -2.834], [0.0, 0.0, -1.417], [0.0, 4.007, -1.417], [-4.007, 4.007, -1.417], [0.0, 2.004, 0.0], [0.0, 6.011, 0.0], [-4.007, 6.011, 0.0], [-2.004, 6.011, 1.417], [2.004, 2.004, 1.417], [-2.004, 2.004, 1.417], [-6.011, 4.007, 2.834], [2.004, 4.007, 2.834], [-2.004, 4.007, 2.834], [0.0, 4.007, 4.25], [-4.007, 4.007, 4.25], [-8.014, 4.007, 4.25], [-0.001, 6.026, 5.675], [-3.945, 6.013, 5.698], [-0.022, 1.989, 5.648], [2.008, 2.09, 6.983], [-1.995, 2.008, 7.116], [-1.919, 5.93, 7.19], [1.691, 3.991, 8.414], [-2.141, 3.972, 8.551], [-5.948, 4.075, 8.553], [-4.173, 7.862, 9.189], [-1.811, 4.133, 10.903], [-5.601, 4.091, 10.983], [-3.706, 6.006, 11.278], [-3.93, 2.183, 11.313], [-0.791, 1.11, 11.542], [1.176, 3.084, 11.554], [-2.271, 2.551, 13.112], [-0.271, 4.553, 13.121], [-3.335, 7.636, 13.123], [-5.351, 5.664, 13.129], [-2.699, 5.005, 13.265], [-4.885, 3.162, 13.302], [2.207, 4.095, 13.39], [0.212, 2.076, 13.407], [-3.798, 4.093, 15.076], [-1.794, 6.09, 15.083], [-4.289, 6.586, 15.134], [0.696, 5.606, 15.143], [-6.31, 4.6, 15.181], [-1.289, 3.58, 15.181], [1.207, 3.092, 15.245], [-0.802, 1.083, 15.25], [-2.319, 2.605, 17.122], [0.205, 2.083, 17.155], [-0.316, 4.605, 17.126], [-4.802, 3.084, 17.139], [-5.288, 5.571, 17.122], [2.209, 4.088, 17.145], [-2.804, 5.092, 17.14], [-3.283, 7.578, 17.124], [-1.303, 3.592, 19.11], [1.208, 3.084, 19.091], [0.698, 5.592, 19.112], [-3.801, 4.084, 19.098], [-4.3, 6.586, 19.109], [-0.8, 1.083, 19.095], [-1.802, 6.09, 19.096], [-6.302, 4.582, 19.107], [-0.309, 4.594, 21.064], [2.21, 4.088, 21.064], [-2.314, 2.593, 21.076], [-2.804, 5.084, 21.095], [-3.289, 7.58, 21.065], [0.2, 2.082, 21.062], [-4.805, 3.082, 21.098], [-5.292, 5.577, 21.063]]}, "structure_relaxed_in_r2scan": {"lattice_angstrom": [[4.007, 4.007, 0.0], [-8.015, 4.007, 0.0], [-2.644, 0.881, 38.099]], "species": ["Cr", "Cr", "Cr", "Cr", "Cr", "Cr", "Cr", "Cr", "Cr", "Cr", "Cr", "Cr", "Cr", "Se", "Cr", "Cr", "Se", "Se", "Se", "Zn", "Zn", "Se", "Se", "Se", "Zn", "Zn", "Zn", "Se", "Se", "Se", "Zn", "Zn", "Zn", "Se", "Se", "Se", "Zn", "Zn", "Zn", "Se", "Se", "Se", "Zn", "Zn", "Zn", "Se", "Se", "Se", "Zn", "Zn", "Zn", "Se", "Se", "Se", "Zn", "Zn", "Zn", "Se", "Se", "Se", "Zn", "Zn", "Zn", "Se", "Se", "Se", "Se", "Cr", "Cr", "Cr", "Cr", "Cr", "Cr", "Cr", "Cr", "Cr", "Cr", "Cr", "Cr", "Cr", "Cr", "Cr", "Cr", "Cr", "Cr", "Cr", "Cr", "Cr", "Cr", "Cr", "Cr", "Cr", "Cr", "Cr", "Cr", "Cr", "Cr", "Cr", "Cr", "Cr", "Cr", "Cr", "Cr", "Cr", "Cr", "Cr", "Cr"], "cartesian_positions_angstrom": [[-6.164, 4.197, -15.225], [-4.156, 6.19, -15.139], [-1.155, 3.177, -15.106], [-3.662, 3.711, -15.122], [-1.654, 5.71, -15.127], [-0.657, 0.697, -15.143], [1.339, 2.695, -15.124], [0.817, 5.223, -15.09], [0.48, 1.527, -13.299], [-4.78, 2.828, -13.289], [-3.12, 7.227, -13.256], [-5.191, 5.172, -13.239], [-2.604, 4.67, -13.252], [2.308, 3.763, -13.114], [-2.183, 2.278, -13.156], [-0.27, 4.242, -13.134], [-3.668, 5.723, -11.395], [-0.388, 2.518, -11.372], [0.069, 5.898, -11.311], [-1.985, 1.96, -9.536], [-1.974, 6.04, -9.505], [2.033, 3.827, -8.607], [-6.006, 4.179, -8.602], [-2.006, 3.997, -8.297], [0.015, -0.005, -7.174], [0.177, 3.986, -7.048], [-4.173, 4.02, -7.025], [-4.012, 6.04, -5.657], [0.01, 1.971, -5.664], [0.003, 6.003, -5.653], [-2.004, 2.004, -4.25], [-2.004, 6.011, -4.25], [2.004, 2.004, -4.25], [-2.004, 4.007, -2.834], [-6.011, 4.007, -2.834], [2.004, 4.007, -2.834], [0.0, 0.0, -1.417], [0.0, 4.007, -1.417], [-4.007, 4.007, -1.417], [0.0, 2.004, 0.0], [0.0, 6.011, 0.0], [-4.007, 6.011, 0.0], [-2.004, 6.011, 1.417], [2.004, 2.004, 1.417], [-2.004, 2.004, 1.417], [-6.011, 4.007, 2.834], [2.004, 4.007, 2.834], [-2.004, 4.007, 2.834], [0.0, 4.007, 4.25], [-4.007, 4.007, 4.25], [-8.014, 4.007, 4.25], [-0.021, 6.033, 5.674], [-3.927, 6.015, 5.708], [-0.028, 1.991, 5.652], [2.018, 2.104, 6.962], [-2.027, 2.055, 7.104], [-1.917, 5.921, 7.228], [1.658, 4.016, 8.39], [-2.1, 3.969, 8.607], [-5.9, 4.093, 8.594], [-4.163, 8.028, 8.952], [-1.812, 4.073, 10.986], [-5.692, 4.069, 11.056], [-3.673, 5.987, 11.313], [-3.951, 2.153, 11.331], [-0.822, 1.118, 11.529], [1.224, 3.023, 11.548], [-2.294, 2.53, 13.137], [-0.248, 4.543, 13.176], [-3.36, 7.599, 13.171], [-5.314, 5.614, 13.155], [-2.731, 5.007, 13.303], [-4.861, 3.142, 13.325], [2.211, 4.073, 13.392], [0.204, 2.065, 13.411], [-3.795, 4.077, 15.115], [-1.798, 6.08, 15.117], [-4.296, 6.579, 15.142], [0.703, 5.578, 15.137], [-6.322, 4.59, 15.197], [-1.278, 3.559, 15.195], [1.212, 3.07, 15.27], [-0.797, 1.076, 15.266], [-2.318, 2.591, 17.113], [0.207, 2.075, 17.161], [-0.314, 4.594, 17.108], [-4.8, 3.074, 17.136], [-5.28, 5.56, 17.115], [2.21, 4.076, 17.144], [-2.799, 5.083, 17.136], [-3.284, 7.569, 17.11], [-1.299, 3.582, 19.07], [1.206, 3.08, 19.056], [0.698, 5.58, 19.079], [-3.8, 4.073, 19.068], [-4.298, 6.58, 19.081], [-0.799, 1.076, 19.078], [-1.799, 6.079, 19.056], [-6.298, 4.58, 19.073], [-0.304, 4.588, 20.996], [2.219, 4.076, 20.997], [-2.309, 2.586, 20.996], [-2.803, 5.08, 21.03], [-3.284, 7.573, 20.996], [0.207, 2.068, 20.994], [-4.808, 3.089, 21.034], [-5.3, 5.58, 20.998]]}}], "notes_on_the_results": {"notes": ["in cells 1, 2 and 3 the two interfaces together are rich in the semiconductor's anions, as the search could choose among a face's endings and add atoms; a real contact with fewer to draw on could have another barrier", "the search could add or remove atoms at the chemical potentials given, as if from a reservoir, and the interface energy includes what that gained; had the two crystals been their only source, with pure elements left over, the same cells would give 2.53 J/m², or less if those elements reacted in turn", "the calculated gap is 0.2 to 0.4 eV narrower than the measured one"]}, "run_times": ["structure search with the learned potential PET-MAD, 6 runs (107 to 174 atoms): 349 to 549 s each on 16 vCPUs (Intel Xeon).", "r²SCAN relaxation in our DFT code, 3 runs (107 to 174 atoms): 314 to 769 s each on 16 vCPUs (AMD EPYC).", "r²SCAN single point in our DFT code (137 atoms): 3,005 s on 16 vCPUs (Intel Xeon).", "r²SCAN single point in our DFT code (174 atoms): 453 s on 60 vCPUs (AMD EPYC).", "r²SCAN single point in our DFT code (107 atoms): 270 s on 16 vCPUs (AMD EPYC)."]}